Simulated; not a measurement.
{"material": "amorphous SiO₂/largely crystalline HfO₂ with an oxide layer of 75% P and 25% La", "family": "dipole layers between amorphous silica and largely crystalline hafnia", "design": {"dopant": "La", "codopant": "P", "share": 75}, "added_cations_1e14_per_cm2": {"La": 1.81, "P": 5.44}, "method": "Learned potentials made this structure. NEP89 quenched the two films, and PET-MAD relaxed them, and then, with every mass set to 25 u, melted the middle of the stack at 5000 K, held it at 3200 K for 4.5 ps, cooled it to 1400 K in 9 ps and then to 100 K, and relaxed it. r²SCAN at 500 eV (PAW, Γ point, dipole correction) then relaxed it for up to 12 steps, towards 0.12 eV/Å. Atoms tagged 0 stayed where the potentials put them, and those tagged 2 moved as one body. The undoped stacks' and crystalline oxides' values were calculated beforehand in the DFT code, with the same PAW files. A threshold shift is the vacuum step of a blank, which is the same stack with a layer of HfO₂, less this stack's. In trials with P alone, no chain of bonds joined the silica to the hafnia in 3 of 16 cells. The shift of such a cell is that of two separate faces with the oxide between them, and not of a bonded gate stack.", "check_against_measurements": "This method missed its check: for six elements, differences between mean shifts were 0.32 V off, where 0.25 was allowed and predicting no change gives 0.44. That supports a large change's direction, and not its size. The other quantities are unchecked. No measured shift was compared for P.", "limits": "There is no silicon channel, gate metal or fixed charge, and the layer was put at the interface by hand. The potentials have no explicit long-range electrostatics. PET-MAD's energies favour large dipoles more than r²SCAN's do, so it probably exaggerates differences between layers. The slab's free faces can set its gap. The melt's height is fixed by an assumed volume for each oxide, which the added thickness mostly repeats.", "note": "This is one small glass. Its step scatters from glass to glass by 0.6 to 1.2 V, depending on the layer, so only the mean of many is a prediction. A state's shares are as the DFT code divides it among the atoms, and another division would give other shares.", "zero_of_the_shifts": "The blank only adds HfO₂ to HfO₂, which should shift nothing, yet its vacuum step lies 0.26 ± 0.05 V from that of the stack with no layer, for an unknown cause. So the zero of these shifts is unsure by about that much, and those from the blank were mostly more negative than the measured ones.", "threshold_shift_of_all_cells_V": {"mean": -0.51, "standard_error": 0.103, "cells": 127, "mean_from_the_stack_with_no_layer": -0.246}, "r2SCAN": {"vacuum_step_hafnia_less_silica_eV": 1.389, "slab_gap_eV": 2.16, "highest_filled_state_shares": {"Si": 0.0, "O": 0.94, "Hf": 0.05, "P": 0.01, "La": 0.0}, "lowest_empty_state_shares": {"Si": 0.41, "O": 0.59, "Hf": 0.0, "P": 0.0, "La": 0.0}, "threshold_shift_V": -2.24, "largest_force_left_eV_per_angstrom": 0.051, "dopants": {"La": {"effective_coordination_number": 5.47, "oxygen_bond_angstrom": 2.399, "share_of_its_oxygens_on_Si": 0.17, "share_of_its_oxygens_on_Hf": 0.33}, "P": {"effective_coordination_number": 3.88, "oxygen_bond_angstrom": 1.534, "share_of_its_oxygens_on_Si": 0.05, "share_of_its_oxygens_on_Hf": 0.48}}, "Si_O_Si_bridges": 46, "oxygens_on_one_Si": 3, "O_O_bonds": 0}, "structure_from_the_learned_potentials": {"cell_angstrom": [10.5, 10.5, 30.0], "elements": "Si O Si O O O O O O Si O O O O Si Si O Si O Si O O O O Si O Si Si O O Si O O Si Si Si O O O Si O Si O O O Si Si Si Si O O O O O O O O O O O Si Si O O Si O O Si O O O O O O O Hf Hf O O Hf O O O Hf O O Hf O Hf O O Hf O Hf O O Hf Hf O O Hf O O Hf O O O O Hf Hf Hf O O O O O Hf O Hf O O O O O O O O Hf Hf O O O Hf Hf Hf O O O O O O Hf Hf O O O P P O P O P O O O O La O O O La O O O O O P P O O", "tags": "00010100001101010001111001111001111101100101001000011001000111011110001111212111112121212121211111221211212122221112212222211211122122121222122211111111111111111111111111", "positions_angstrom": [[9.522, 5.212, 6.325], [1.116, 10.161, 7.535], [8.882, 2.516, 6.318], [2.99, 8.059, 12.024], [2.77, 6.05, 5.492], [8.215, 3.069, 12.23], [8.828, 3.955, 5.541], [6.67, 3.954, 8.891], [2.35, 8.626, 5.61], [1.227, 9.735, 5.946], [0.374, 7.634, 12.429], [8.957, 5.767, 12.074], [7.623, 1.512, 6.051], [4.49, 8.359, 9.933], [9.323, 7.994, 6.264], [3.367, 4.437, 9.084], [2.025, 3.406, 5.23], [4.542, 7.228, 8.775], [2.175, 1.933, 7.281], [2.561, 0.659, 11.234], [8.508, 1.287, 10.368], [2.056, 4.22, 9.998], [2.292, 2.156, 11.693], [5.944, 7.46, 7.957], [6.15, 8.318, 6.577], [3.968, 10.458, 11.617], [9.334, 7.109, 12.945], [0.166, 8.579, 8.933], [2.678, 0.585, 9.58], [8.635, 5.38, 7.692], [1.447, 2.0, 5.823], [5.749, 8.704, 12.198], [6.152, 2.15, 10.833], [7.079, 9.345, 12.895], [9.235, 4.23, 11.632], [1.839, 3.756, 11.586], [1.71, 0.561, 5.102], [4.256, 3.119, 9.354], [6.77, 9.37, 14.509], [3.375, 7.465, 6.061], [9.518, 6.581, 5.482], [7.537, 1.736, 11.58], [7.717, 8.217, 6.157], [4.267, 5.768, 9.41], [3.365, 7.484, 7.686], [2.111, 4.739, 6.206], [1.46, 8.449, 11.569], [8.258, 4.146, 8.668], [6.875, 0.624, 7.217], [3.033, 4.495, 7.502], [9.944, 7.774, 7.771], [7.327, 0.411, 12.497], [0.243, 3.767, 11.905], [5.924, 9.937, 6.669], [8.842, 2.826, 7.916], [0.158, 1.291, 8.971], [4.935, 7.755, 5.605], [0.576, 4.932, 6.704], [10.242, 9.147, 5.576], [1.266, 8.008, 9.92], [9.21, 0.531, 9.182], [5.781, 2.666, 9.343], [5.98, 1.523, 8.209], [9.72, 9.556, 9.714], [4.337, 8.882, 11.462], [9.034, 4.287, 10.032], [8.336, 8.373, 12.565], [1.67, 0.915, 8.433], [10.326, 1.927, 5.946], [8.086, 10.448, 8.062], [2.602, 4.782, 12.51], [6.898, 8.117, 16.684], [8.537, 0.117, 17.285], [9.912, 1.655, 18.907], [1.453, 4.619, 24.893], [2.073, 9.984, 19.019], [8.458, 6.064, 23.363], [8.554, 3.274, 20.94], [8.898, 8.406, 19.942], [10.329, 7.216, 20.657], [1.365, 3.925, 14.893], [1.425, 0.899, 21.223], [6.701, 2.229, 22.887], [10.178, 2.012, 20.764], [1.446, 2.176, 24.83], [9.371, 7.447, 17.274], [3.202, 3.472, 24.469], [1.288, 8.671, 20.57], [6.703, 3.478, 24.473], [1.227, 3.368, 20.511], [4.956, 9.87, 24.89], [3.032, 2.196, 20.65], [10.2, 7.471, 22.872], [3.086, 7.611, 20.754], [8.373, 0.843, 21.248], [1.587, 6.142, 21.215], [9.026, 2.061, 17.222], [8.11, 9.002, 18.134], [6.706, 10.198, 23.076], [8.459, 9.876, 24.887], [6.763, 2.022, 20.719], [3.206, 4.942, 23.078], [6.152, 6.907, 14.677], [6.928, 7.714, 20.693], [10.202, 10.198, 23.066], [2.754, 1.292, 18.972], [3.201, 2.221, 22.882], [6.229, 3.955, 20.298], [4.956, 0.813, 23.367], [10.206, 8.725, 24.456], [1.454, 0.81, 23.355], [10.195, 2.225, 22.876], [4.921, 1.346, 21.226], [5.038, 6.635, 21.11], [8.418, 6.327, 21.314], [8.454, 2.183, 24.839], [4.956, 6.061, 23.366], [6.239, 1.666, 18.667], [3.207, 8.724, 24.46], [6.716, 7.477, 22.881], [3.209, 7.47, 22.877], [3.208, 10.194, 23.069], [4.95, 4.622, 24.898], [0.905, 6.962, 18.634], [6.574, 9.129, 19.415], [1.455, 7.428, 24.825], [3.272, 6.341, 19.172], [1.635, 4.946, 19.279], [8.203, 4.779, 19.74], [8.466, 7.433, 24.838], [6.705, 4.949, 23.084], [8.212, 3.827, 18.032], [8.454, 0.817, 23.361], [1.455, 6.056, 23.359], [5.008, 5.295, 19.409], [4.949, 2.179, 24.843], [3.537, 3.915, 19.687], [4.961, 7.429, 24.836], [8.455, 4.627, 24.894], [10.205, 4.943, 23.073], [6.882, 6.349, 19.215], [6.711, 8.726, 24.466], [10.201, 3.473, 24.465], [1.457, 9.87, 24.88], [1.377, 10.077, 11.622], [7.086, 1.917, 16.31], [5.904, 1.666, 17.188], [0.615, 3.527, 16.137], [5.516, 5.054, 17.439], [0.413, 7.735, 17.387], [0.493, 9.217, 17.814], [3.97, 10.099, 16.099], [1.218, 4.231, 17.4], [9.36, 6.686, 14.455], [6.272, 4.195, 15.247], [5.23, 0.281, 16.871], [2.29, 5.933, 14.444], [0.449, 2.021, 16.395], [4.654, 8.656, 15.687], [10.113, 5.342, 19.716], [8.002, 5.648, 16.07], [3.668, 9.185, 19.808], [4.801, 2.746, 16.802], [1.184, 7.306, 16.162], [3.588, 0.3, 14.877], [3.824, 4.769, 15.651], [5.111, 4.233, 16.191], [6.134, 8.219, 15.376], [9.614, 3.925, 15.954], [2.987, 9.7, 17.151]]}, "structure_after_r2SCAN": {"cell_angstrom": [10.5, 10.5, 30.0], "elements": "Si O Si O O O O O O Si O O O O Si Si O Si O Si O O O O Si O Si Si O O Si O O Si Si Si O O O Si O Si O O O Si Si Si Si O O O O O O O O O O O Si Si O O Si O O Si O O O O O O O Hf Hf O O Hf O O O Hf O O Hf O Hf O O Hf O Hf O O Hf Hf O O Hf O O Hf O O O O Hf Hf Hf O O O O O Hf O Hf O O O O O O O O Hf Hf O O O Hf Hf Hf O O O O O O Hf Hf O O O P P O P O P O O O O La O O O La O O O O O P P O O", "tags": "00010100001101010001111001111001111101100101001000011001000111011110001111212111112121212121211111221211212122221112212222211211122122121222122211111111111111111111111111", "positions_angstrom": [[9.522, 5.212, 6.325], [1.116, 10.161, 7.535], [8.882, 2.516, 6.318], [3.043, 8.055, 12.001], [2.77, 6.05, 5.492], [8.269, 3.028, 12.226], [8.828, 3.955, 5.541], [6.67, 3.954, 8.891], [2.35, 8.626, 5.61], [1.227, 9.735, 5.946], [0.389, 7.629, 12.341], [9.011, 5.724, 12.091], [7.623, 1.512, 6.051], [4.51, 8.373, 9.909], [9.323, 7.994, 6.264], [3.371, 4.429, 9.087], [2.025, 3.406, 5.23], [4.542, 7.228, 8.775], [2.175, 1.933, 7.281], [2.606, 0.664, 11.229], [8.498, 1.276, 10.356], [2.039, 4.192, 9.95], [2.347, 2.165, 11.671], [5.944, 7.46, 7.957], [6.15, 8.318, 6.577], [4.019, 10.465, 11.573], [9.38, 7.11, 12.905], [0.15, 8.543, 8.97], [2.69, 0.596, 9.565], [8.635, 5.38, 7.692], [1.447, 2.0, 5.823], [5.784, 8.673, 12.174], [6.176, 2.14, 10.839], [7.146, 9.274, 12.854], [9.276, 4.2, 11.636], [1.886, 3.766, 11.567], [1.71, 0.561, 5.102], [4.272, 3.122, 9.351], [6.971, 9.151, 14.467], [3.375, 7.465, 6.061], [9.518, 6.581, 5.482], [7.552, 1.705, 11.603], [7.717, 8.217, 6.157], [4.27, 5.766, 9.395], [3.365, 7.484, 7.686], [2.111, 4.739, 6.206], [1.509, 8.442, 11.571], [8.258, 4.146, 8.668], [6.875, 0.624, 7.217], [3.033, 4.495, 7.502], [9.944, 7.774, 7.771], [7.353, 0.36, 12.487], [0.292, 3.744, 11.879], [5.924, 9.937, 6.669], [8.842, 2.826, 7.916], [0.152, 1.273, 8.968], [4.935, 7.755, 5.605], [0.576, 4.932, 6.704], [10.242, 9.147, 5.576], [1.306, 8.017, 9.898], [9.209, 0.508, 9.195], [5.795, 2.66, 9.36], [5.98, 1.523, 8.209], [9.702, 9.531, 9.723], [4.377, 8.888, 11.452], [9.035, 4.274, 10.031], [8.381, 8.334, 12.389], [1.67, 0.915, 8.433], [10.326, 1.927, 5.946], [8.086, 10.448, 8.062], [2.733, 4.823, 12.37], [7.347, 7.86, 16.563], [9.072, -0.16, 17.354], [10.563, 1.512, 18.683], [2.026, 4.169, 24.723], [2.54, 9.663, 18.991], [9.032, 5.614, 23.193], [9.108, 2.868, 20.797], [9.44, 7.98, 19.826], [10.875, 6.776, 20.515], [1.771, 3.818, 14.694], [1.986, 0.436, 20.976], [7.275, 1.778, 22.717], [10.74, 1.629, 20.592], [2.02, 1.725, 24.661], [9.857, 7.064, 17.195], [3.775, 3.021, 24.3], [1.824, 8.23, 20.47], [7.276, 3.028, 24.304], [1.818, 2.968, 20.42], [5.53, 9.42, 24.72], [3.625, 1.813, 20.501], [10.773, 7.021, 22.702], [3.631, 7.196, 20.577], [8.965, 0.429, 21.048], [2.15, 5.709, 21.031], [9.517, 1.773, 17.064], [8.652, 8.657, 18.053], [7.28, 9.748, 22.907], [9.032, 9.426, 24.718], [7.325, 1.611, 20.574], [3.78, 4.492, 22.908], [6.372, 6.646, 14.611], [7.485, 7.283, 20.549], [10.776, 9.747, 22.896], [3.403, 0.906, 18.844], [3.774, 1.771, 22.712], [6.777, 3.552, 20.15], [5.53, 0.362, 23.198], [10.779, 8.275, 24.286], [2.027, 0.359, 23.185], [10.768, 1.775, 22.706], [5.496, 0.917, 21.07], [5.599, 6.216, 20.925], [8.968, 5.881, 21.143], [9.028, 1.733, 24.669], [5.53, 5.61, 23.196], [6.82, 1.295, 18.52], [3.781, 8.273, 24.29], [7.29, 7.026, 22.711], [3.783, 7.019, 22.707], [3.781, 9.744, 22.899], [5.524, 4.172, 24.728], [1.45, 6.551, 18.474], [7.119, 8.746, 19.328], [2.029, 6.978, 24.656], [3.82, 5.927, 19.004], [2.194, 4.523, 19.141], [8.749, 4.362, 19.59], [9.039, 6.982, 24.668], [7.278, 4.499, 22.914], [8.606, 3.444, 17.86], [9.027, 0.366, 23.191], [2.029, 5.606, 23.189], [5.564, 4.892, 19.243], [5.522, 1.728, 24.674], [4.105, 3.517, 19.523], [5.534, 6.979, 24.666], [9.029, 4.176, 24.725], [10.778, 4.493, 22.904], [7.449, 5.947, 19.01], [7.284, 8.276, 24.296], [10.775, 3.022, 24.296], [2.03, 9.42, 24.711], [1.431, 10.072, 11.61], [7.577, 1.431, 16.113], [6.429, 1.27, 17.061], [1.069, 3.348, 15.944], [5.952, 4.754, 17.213], [0.894, 7.369, 17.294], [0.937, 8.831, 17.775], [4.365, 9.836, 16.024], [1.804, 3.875, 17.216], [9.375, 6.803, 14.43], [6.822, 3.805, 15.104], [5.633, -0.063, 16.84], [2.95, 5.744, 14.469], [0.833, 1.826, 16.035], [4.986, 8.333, 15.755], [10.663, 4.899, 19.54], [8.356, 5.419, 16.047], [4.152, 8.763, 19.573], [5.358, 2.387, 16.704], [1.621, 7.013, 16.012], [4.143, -0.001, 14.739], [4.339, 4.224, 15.383], [5.634, 3.823, 16.014], [6.453, 7.941, 15.34], [10.11, 3.864, 15.901], [3.268, 9.541, 16.983]]}, "run_times": ["melt and quench of 2 cells with the learned potential PET-MAD, 64 runs (170 atoms): 2,454 to 5,757 s each on 4 vCPUs (AMD EPYC, Intel Xeon).", "r²SCAN relaxation, 128 runs (170 atoms): 108 to 1,222 s each on 16 vCPUs (AMD EPYC, Intel Xeon).", "HSE06 single point, 4 runs (170 atoms): 408 to 921 s each on 16 vCPUs (AMD EPYC, Intel Xeon)."]}